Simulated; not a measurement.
{"formula": "BaMnIrO6", "space_group": "P312", "property": "surface energy and band edges", "of": {"face": "(1 0 -1 0)", "terminations": ["half a plane of BaO2, with Ir at 1.49 Å beneath it as cut", "half a plane of BaO2, with Mn at 1.46 Å beneath it as cut"]}, "method": {"name": "r²SCAN+U (U = 1.7 eV on Mn) on a slab", "program": "dft"}, "notes": ["The cut leaves half of one plane on each side, and a face that ends in a whole plane can have very different values.", "The cut breaks 6.8 Ba–O (2.67 Å), 3.4 Ir–O (1.93 Å) and 3.4 Mn–O (1.90 Å) bonds per nm², for the two new faces together.", "The slab's two sides differ, so its energy and stress are their means, and any pair of numbers is in the order of the terminations.", "With a U, the d or f electrons at a face may have several states, and no other was sought.", "The slab is bare and stoichiometric. A learned potential (PET-OMat) chose its cut.", "The values leave out spin–orbit coupling.", "The remaining notes are on the crystal's structure and ground state.", "The magnetic orders were compared without spin–orbit coupling, which is strong on Ir, and can change which is lowest.", "r²SCAN+U can choose the wrong magnetic order, or give one to a crystal that really has none."], "caution": "Some of these results are doubtful; see the notes after them.", "values": {"mean_surface_energy_J_per_m2": null, "ionisation_energy_eV": null, "electron_affinity_eV": null}, "structure": {"cell": {"a": 5.111, "c": 5.752}, "sites": [["Ba", "1a", 0, 0, 0], ["Mn", "1d", "1/3", "2/3", 0.5], ["Ir", "1f", "2/3", "1/3", 0.5], ["O", "6l", 0.0043, 0.384, 0.6838]], "relaxed_in": "r²SCAN+U (U = 1.7 eV on Mn)", "starting_structure": "a calculated one from the Alexandria database", "slab": {"atoms": 90, "thickness_A": 22.1, "surface_cell": {"a": 5.11, "b": 11.5, "gamma": 90.0}}}, "ground_state": {"method": "r²SCAN+U", "program": "dft", "energy_above_hull_meV_per_atom": 0, "magnetic_order": "antiferromagnetic"}, "notes_on_the_results": {"notes": ["As cut, the slab has an electric field inside, from a polar cut or from charge that passes between its sides, and it wasn't relaxed. Another termination of this face needn't have one. Such a field tilts a slab's levels, and makes its energy depend on its thickness. So its figures are unreliable, and none is given as a value.", "The remaining notes are on the crystal's structure and ground state.", "The crystal has moments on Ir, which has no U, and in our tests on such compounds the gap in r²SCAN+U was typically a third of HSE06's."], "on_the_method": {"known_error": "None applies, since it gives no value."}}, "run_times": {"this_property": ["The learned potential PET-OMat, first guess at the structure, which DFT may not use (18 atoms): 10 s on 4 vCPUs (AMD EPYC).", "The learned potential PET-OMat, screening and relaxations of candidate slabs, 4 runs: from 73 s (at most 96 atoms, 1 face) to 9.8 min (at most 200 atoms, 5 faces) on 16 vCPUs (AMD EPYC), summing to 21 min.", "r²SCAN+U single point, 21 runs (spin-polarised): from 18 s (18 atoms, 144 k-points) to 17 min (90 atoms, 55 k-points, cell with vacuum) on 16 vCPUs, summing to 1.7 h.", "r²SCAN+U single point (18 atoms, 120 k-points, spin-polarised): 66 s on 4 vCPUs (AMD EPYC).", "r²SCAN+U relaxation in a fixed cell, 8 runs (spin-polarised, cell with vacuum): from 79 s (54 atoms, 10 k-points, 6 steps) to 13 min (90 atoms, 24 k-points, 7 steps) on 16 vCPUs (AMD EPYC), summing to 37 min.", "HSE06 single point with band energies (18 atoms, 32 k-points, bands at 2 k-points, spin-polarised): 52 s on 16 vCPUs (AMD EPYC).", "r²SCAN+U single point with band energies, 2 runs (18 atoms, bands at 1 k-point, spin-polarised): 13 s (32 k-points) and 19 s (75 k-points) on 4 vCPUs (AMD EPYC).", "r²SCAN+U single point with band energies, 2 runs (spin-polarised, cell with vacuum): 5.4 min (72 atoms, 24 k-points, bands at 29 k-points) and 11 min (90 atoms, 55 k-points, bands at 22 k-points) on 16 vCPUs (AMD EPYC).", "HSE06 single point, 3 runs (8 k-points, spin-polarised, cell with vacuum): from 4.2 min (36 atoms) to 9.3 min (54 atoms) on 16 vCPUs (AMD EPYC), summing to 21 min.", "Together these used 53 vCPU-hours.", "These runs were for 5 cuts of its faces together."]}}